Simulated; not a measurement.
{"film": "amorphous Hf₂Si₂O₅N₂", "guest": "Zn", "method": "Plane-wave PAW DFT in our DFT code, at Γ, in fixed periodic cells with one added atom of the guest. Many starts were proposed by a learned potential, and r²SCAN found every structure here, with a cutoff of 330 eV, coarse grids and a held total spin. Energies are single points at those structures, with a free spin and the program's search for lower electronic states, in r²SCAN, r²SCAN+rVV10 and PBEsol at 570 eV, and in HSE06 and DD-PBE0 at 510 eV. (The cutoffs are smooth, and the program's warnings quote their upper ends, 10% higher.) Another method may prefer another site, spin or path than r²SCAN's. DD-PBE0 is PBE0 with 1/ε∞ of exact exchange, here 0.27. A full shell with a wide gap was tested for a magnetic state only in r²SCAN. There is no spin–orbit coupling, and no thermal or zero-point term. A cell's highest filled and lowest empty Kohn–Sham levels are given where they lie at the guest, shifted for its images, which can put them outside the gap.", "cells": "The film is modelled by 6 periodic cells, with no surface, which were chosen from 12 for a low energy, a wide gap and few dangling bonds. First the learned potential PET-MAD-S 1.6 quenched them from the melt at a median rate of about 70 K/ps, with springs to keep hot anions from pairing. r²SCAN, in an earlier build of our DFT code, then aged each by keeping whichever of over 100 local disturbances lowered it, and r²SCAN+rVV10 relaxed it to zero stress. This record uses 2 of them.", "check_against_measurements": "We found no measured energy of solution or charge level to check these against. Ten ions' bonds in silica, two silicate glasses and As₂Se₃ were a mean of 3.7% from those in X-ray absorption, and mostly too long, which missed our mark of 3%. The measured ions have compensating charges nearby, which these lack, and six are in a glass of another composition.", "known_errors": "Cells scatter by a median 0.14 eV, and in 10 trials another seed's first search moved the stablest energy by a mean of 0.15 eV (each about 6% of a typical one), and at worst by 0.65 eV. In cells four times as large, 9 energies at charge +1 moved by a mean of 0.02 eV (about 1%), 16 at +2 by 0.10 eV (2%), and 10 at higher charges by 0.25 eV (5%), and at worst by 0.53 eV. About a tenth of charged sites have a potential that is centred away from the guest, and can be further off. VASP's r²SCAN, at the same structures, differed from 21 energies of solution by a mean of 0.04 eV (1.5%). A search twice as hard found a site over 0.1 eV lower for 16 of 81 charges, and ended that much higher for 3. Real films have rarer and deeper sites, and other defects, than a few small cells do, and their density may differ.", "film_alone": {"atoms_in_a_cell": {"Hf": 20, "N": 20, "O": 50, "Si": 20}, "density_g_per_cm3": 6.31, "r²SCAN_permittivity_at_Γ_as_a_median_of_three_cells": {"static": 11.9, "optical": 3.76}, "gap_at_Γ_eV": {"r²SCAN": 3.48, "r²SCAN+rVV10": 3.44, "PBEsol": 3.03, "HSE06": 4.38, "DD-PBE0": 5.3}}, "definitions": "An energy of solution is that of moving one atom from its own crystal (hcp Zn, relaxed in each semilocal method on a dense mesh), or from the vacuum, to the lowest site found in a cell. Any electrons go to or from the middle of that method's gap. A real contact sets another Fermi level, and each eV higher adds the charge × 1 eV, so a negative energy needn't mean that the metal dissolves. A charge is the whole cell's, and needn't be the guest's oxidation state. Its images are corrected by Kumagai and Oba's scheme. Charges from 0 to +2 were tried. A learned potential relaxed over 100 starts in a cell, in its voids and its bonds, and at each charge r²SCAN relaxed the lowest few and some others. The guest replaces no atom, so a slow reaction with the film could end lower. A charge has values only if r²SCAN leaves no loose electron, hole or spin in the film in at least half of the cells, though the film's own bonds may take up or give a pair of electrons. A level under 0 or over the gap lies in a band. Two of the film's atoms count as bonded up to 0.33 Å over their covalent radii's sum, unless both are Si, Ge, B or P and they share two or more N, O or C neighbours. A bond is listed as broken or made only if their distance also changes by over 0.5 Å, and a metal's contacts with metals, Si or Ge aren't listed.", "stablest_charge_at_mid-gap": {"r²SCAN": "+2", "r²SCAN+rVV10": "+2", "PBEsol": "+2", "HSE06": "+2", "DD-PBE0": "+2"}, "its_mean_energy_of_solution_eV": {"from_its_crystal": {"r²SCAN": 0.2, "r²SCAN+rVV10": 0.01, "PBEsol": 0.23}, "from_the_free_atom": {"r²SCAN": -1.27, "r²SCAN+rVV10": -1.67, "PBEsol": -1.35, "HSE06": -1.15, "DD-PBE0": -1.24}}, "mean_charge_levels_over_the_valence_edge_eV": {"r²SCAN": {"+2/0": 2.15}, "r²SCAN+rVV10": {"+2/0": 2.14}, "PBEsol": {"+2/0": 1.9}, "HSE06": {"+2/0": 2.77}, "DD-PBE0": {"+2/0": 3.26}}, "methods_agree_on": {"the_stablest_charge": true, "the_sign_from_its_crystal": true, "the_sign_from_the_free_atom": true}, "by_charge": {"0": {"mean_from_its_crystal_eV": {"r²SCAN": 1.02, "r²SCAN+rVV10": 0.85, "PBEsol": 1.0}, "mean_from_the_free_atom_eV": {"r²SCAN": -0.45, "r²SCAN+rVV10": -0.83, "PBEsol": -0.59, "HSE06": 0.01, "DD-PBE0": -0.03}, "r²SCAN_lowest_sites": {"cell 1": {"from_its_crystal_eV": 1.61, "film's_bonds_changed": "none", "neighbours_Å": "O 1.89, Hf 2.66, Hf 3.02", "guest's_Bader_charge_e": 0.32, "cell's_moment_μB": 0, "highest_filled_level": {"over_the_film's_valence_edge_eV": 1.25, "share_on_the_guest": 0.37}, "atoms_within_3.6_Å_of_the_guest_xyz": "O -0.53 1.79 -0.32; Hf 1.82 -1.36 -1.39; O 2.64 0.30 -0.60; N -1.99 -1.86 -0.16; O -0.31 -1.90 1.99; N -1.52 -0.05 -2.41; Si -1.64 -1.65 -1.82; Hf -0.38 -2.98 0.33; O 1.65 -2.60 0.17; O -0.16 -2.57 -1.84; O -3.17 0.49 -0.07; Si -1.06 2.95 0.67; O 1.06 -0.39 -3.10; N 2.23 0.05 2.44; Si -3.18 -0.98 0.65; Hf -2.06 2.06 -1.92; O -0.23 0.53 3.50; Hf 1.91 -2.01 2.21"}, "cell 2": {"from_its_crystal_eV": 0.44, "film's_bonds_changed": {"broken": {"Hf–O": 1}, "made": {"Hf–O": 1}}, "neighbours_Å": "O 2.14, O 2.19, O 2.41, Hf 2.94, Hf 3.07", "guest's_Bader_charge_e": 0.25, "cell's_moment_μB": 0, "highest_filled_level": {"over_the_film's_valence_edge_eV": 0.68, "share_on_the_guest": 0.44}, "atoms_within_3.6_Å_of_the_guest_xyz": "O -0.14 1.43 1.59; O 0.25 1.99 -0.87; O -1.81 0.59 -1.47; Si -1.10 2.05 -1.73; Hf 1.23 -2.45 1.07; O 2.67 -1.06 0.77; O 2.49 1.65 0.14; Hf 2.80 -0.07 -1.26; Si -1.37 1.18 2.60; O -2.59 0.65 1.73; Hf 1.03 2.98 0.90; Si -2.26 -0.64 -2.48; N -0.73 -0.91 -3.30; O 0.25 -2.16 2.83"}}}, "+1": {"mean_from_its_crystal_eV": {"r²SCAN": 1.03, "r²SCAN+rVV10": 0.84, "PBEsol": 1.1}, "mean_from_the_free_atom_eV": {"r²SCAN": -0.44, "r²SCAN+rVV10": -0.85, "PBEsol": -0.48, "HSE06": -0.1, "DD-PBE0": -0.16}, "r²SCAN_lowest_sites": {"cell 1": {"from_its_crystal_eV": 1.1, "charge_correction_in_that_eV": 0.06, "film's_bonds_changed": {"broken": {"Hf–O": 2, "Hf–N": 2}, "made": {"Hf–O": 3, "Hf–N": 1}}, "neighbours_Å": "N 1.98, O 2.04, O 2.08, N 2.15", "guest's_Bader_charge_e": 1.26, "cell's_moment_μB": 1.0, "atoms_within_3.6_Å_of_the_guest_xyz": "N 0.78 1.81 -0.12; O -1.67 -0.17 1.17; O 1.00 -1.55 0.96; N -1.20 -0.05 -1.78; O 1.50 0.76 2.39; O -0.09 -2.54 -1.57; Si -0.08 2.90 0.83; Si -1.48 -1.74 -2.07; Hf 2.66 1.44 0.82; O -1.06 2.20 1.97; Hf -3.12 0.09 -0.37; O 2.10 -1.22 -2.06; Si -0.75 1.25 -2.86; Si -2.18 0.98 2.23; Hf 0.76 -3.25 0.14; O 3.03 0.95 -1.14; O 0.97 1.02 -3.08; O -2.85 1.96 -0.87; N -2.71 -2.14 -0.98"}, "cell 2": {"from_its_crystal_eV": 0.97, "charge_correction_in_that_eV": 0.14, "film's_bonds_changed": {"broken": {"Hf–O": 1}, "made": {"Hf–O": 1}}, "neighbours_Å": "O 1.97, O 2.06, O 2.19, Hf 3.30, Hf 3.32", "guest's_Bader_charge_e": 0.76, "cell's_moment_μB": 1.0, "guest's_Hirshfeld_moment_μB": 0.45, "highest_filled_level": {"over_the_film's_valence_edge_eV": 0.17, "share_on_the_guest": 0.45}, "lowest_empty_level": {"over_the_film's_valence_edge_eV": 1.56, "share_on_the_guest": 0.44}, "atoms_within_3.6_Å_of_the_guest_xyz": "O 0.00 1.20 1.57; O 0.41 1.82 -0.88; O -1.61 0.42 -1.42; Si -0.93 1.91 -1.74; O 2.64 1.48 0.09; O 2.71 -1.18 0.67; Si -1.22 1.01 2.63; O -2.48 0.50 1.80; Hf 1.21 2.83 0.90; Hf 1.48 -2.72 1.15; Si -2.08 -0.82 -2.45; Hf 3.04 -0.24 -1.33; N -0.53 -1.07 -3.26"}}}, "+2": {"mean_from_its_crystal_eV": {"r²SCAN": 0.2, "r²SCAN+rVV10": 0.01, "PBEsol": 0.23}, "mean_from_the_free_atom_eV": {"r²SCAN": -1.27, "r²SCAN+rVV10": -1.67, "PBEsol": -1.35, "HSE06": -1.15, "DD-PBE0": -1.24}, "r²SCAN_lowest_sites": {"cell 1": {"from_its_crystal_eV": 0.0, "charge_correction_in_that_eV": 0.27, "film's_bonds_changed": {"broken": {"Hf–O": 3, "Hf–N": 2}, "made": {"Hf–O": 4, "Hf–N": 1}}, "neighbours_Å": "N 1.97, O 2.04, O 2.06, N 2.11", "guest's_Bader_charge_e": 1.26, "cell's_moment_μB": 0, "atoms_within_3.6_Å_of_the_guest_xyz": "N 0.80 1.80 -0.11; O -1.65 -0.24 1.18; O 1.09 -1.44 0.99; N -1.17 -0.13 -1.76; O 1.51 0.76 2.41; Si -0.10 2.87 0.83; O -0.03 -2.68 -1.45; Si -1.41 -1.84 -1.99; O -1.10 2.17 1.96; Hf 2.67 1.40 0.82; Hf -3.13 -0.05 -0.36; Si -0.74 1.20 -2.84; O 2.14 -1.27 -2.06; Si -2.17 0.91 2.24; Hf 1.06 -3.17 0.22; O 0.98 0.99 -3.05; O 3.06 0.92 -1.13; O -2.95 1.85 -0.92"}, "cell 2": {"from_its_crystal_eV": 0.4, "charge_correction_in_that_eV": 0.47, "film's_bonds_changed": {"broken": {"Hf–O": 3}, "made": {"Hf–O": 2}}, "neighbours_Å": "O 1.89, O 1.90, O 1.91, O 1.97", "guest's_Bader_charge_e": 1.29, "cell's_moment_μB": 0, "atoms_within_3.6_Å_of_the_guest_xyz": "O -1.83 -0.45 0.02; O -0.09 1.33 1.36; O 0.52 0.99 -1.55; O 1.41 -1.38 -0.14; Si 1.34 -2.24 1.26; Hf 2.07 -0.56 -1.99; Hf -2.45 1.53 0.61; N 0.60 -1.38 2.56; O -1.20 2.74 -0.40; Hf -0.21 0.54 3.09; Hf -2.25 -2.25 -0.66; Hf 1.78 2.59 -0.89; O -2.29 0.34 2.52; O -2.71 1.18 -1.81; Hf -1.08 2.24 -2.52"}}}}, "doubts": ["Some of these results are doubtful; see the notes after them."], "notes_on_the_results": {"doubts": ["At charge +1 in cell 1, in r²SCAN, r²SCAN+rVV10, PBEsol, HSE06 and DD-PBE0, an electron lies in the film, away from the guest."]}, "run_times": ["the guest's starting places, by geometry alone, 2 runs: 8 to 11 s each on 4 vCPUs (AMD EPYC 9755).", "relaxations with a learned potential, and not DFT, 12 runs (111 atoms): 4 to 28 s each on one shared H100.", "relaxations at each charge, in r²SCAN at the searches' cutoff, in our DFT code, 2 runs (111 atoms): 55 to 81 s each on one H100.", "single points in r²SCAN, then r²SCAN+rVV10, then PBEsol, with the search for lower states, in our DFT code, 8 runs (110 to 111 atoms): 100 to 400 s each on 8 vCPUs (AMD EPYC, AMD EPYC 9755).", "single points in HSE06, then DD-PBE0, with the search for lower states, in our DFT code, 2 runs (110 atoms): 17 to 23 s each on one H200.", "relaxations at each charge, in r²SCAN at the searches' cutoff, in our DFT code (111 atoms): 459 s on 4 vCPUs (AMD EPYC 9755).", "single points in HSE06, then DD-PBE0, with the search for lower states, in our DFT code, 6 runs (111 atoms): 18 to 34 s each on one H100.", "relaxations of the film with the guest taken out, in r²SCAN at the searches' cutoff, in our DFT code, 2 runs (110 atoms): 244 to 358 s each on 4 vCPUs (AMD EPYC 9755).", "single points in r²SCAN, with the search for lower states, in our DFT code, 2 runs (110 atoms): 96 to 294 s each on 8 vCPUs (AMD EPYC 9755).", "the free atom in r²SCAN, in our DFT code (1 atoms): 19 s on 8 vCPUs (AMD EPYC).", "the free atom in r²SCAN+rVV10, in our DFT code (1 atoms): 18 s on 8 vCPUs (AMD EPYC).", "the free atom in PBEsol, in our DFT code (1 atoms): 8 s on 8 vCPUs (AMD EPYC).", "the free atom in HSE06, in our DFT code (1 atoms): 29 s on 8 vCPUs (AMD EPYC).", "the free atom in DD-PBE0, in our DFT code (1 atoms): 71 s on 8 vCPUs (AMD EPYC).", "the guest's own crystal, relaxed in r²SCAN, in our DFT code (2 atoms): 11 s on 8 vCPUs (AMD EPYC).", "the guest's own crystal, relaxed in r²SCAN+rVV10, in our DFT code (2 atoms): 12 s on 8 vCPUs (AMD EPYC).", "the guest's own crystal, relaxed in PBEsol, in our DFT code (2 atoms): 8 s on 8 vCPUs (AMD EPYC)."]}